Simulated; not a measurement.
{"series": "CF3CO* → CF3* + CO* on Rh(111)", "what_changes": "the layer that covers the face", "about": "These values are gathered from the members' own records, and the series may have further members that aren't given here. A pair of members is compared in the methods that have both. The methods disagree on it if two put it in opposite orders, each by more than any stated margin, and it's otherwise too close to tell if one is within that margin. Signs are counted likewise. A percentage is null where the mean size is within the margin. Agreement between methods doesn't show that they're right.", "quantities": [{"quantity": "the top above the reactants, in eV", "methods_and_checks": ["Plane-wave PAW DFT. rev-vdW-DF2 made the structures and vibrations, from starts that learned potentials proposed, and r²SCAN+rVV10, optB88-vdW and RPBE are single points on those structures. optB88-vdW is close kin to rev-vdW-DF2, so their agreement shows little. RPBE has no dispersion, so it binds large fragments too weakly, to the slab and to each other. A star marks what is adsorbed. Energies are electronic, with no zero-point energy unless they say so. PET-MAD ran with D3 dispersion. A covered cell keeps its whole layer, and no barrier to getting through that is counted. Against 15 barriers of small molecules on Ru, Rh, Ir and NiAl, derived from measurements (three are those of functionals that match molecular beams, one of them RPBE), the mean absolute error was 0.41 eV (46% of the mean size) in rev-vdW-DF2, 0.50 (55%) in r²SCAN+rVV10, 0.35 (39%) in optB88-vdW and 0.16 (18%) in RPBE. On average rev-vdW-DF2 put the 7 from the gas 0.56 eV (77%) too low, the 5 splittings on the surface 0.29 eV (31%) too low and the 3 recombinations 0.28 eV (22%) too high. In rev-vdW-DF2, 29 differences between them of over 0.2 eV (0.87 on average) were 58% off, and 86% had the right sign. So rev-vdW-DF2 missed our pass mark (0.2 eV and 25%, with differences under 50% off and 85% right in sign). RPBE met it. Trends between faces are barely tested. No measured case had a halogen, a precursor or a large ligand, or was on Mo or a silicide. That check is of clean faces. Among spectators only two values were checked, water's binding among O on Ru and CO's barrier to burning among O on Rh (with 0.44 of a layer, against the measured 0.5), and the mean absolute error was 0.18 eV (20% of the mean size) in rev-vdW-DF2, 0.33 (37%) in r²SCAN+rVV10, 0.18 (21%) in optB88-vdW and 0.27 (30%) in RPBE. These are too few for a pass."], "members": [{"member": "none", "rev-vdW-DF2": 1.38, "r²SCAN+rVV10": 1.41, "optB88-vdW": 1.4, "RPBE": 1.37}, {"member": "CO*, 4 in the cell, or 4.0 a nm²", "rev-vdW-DF2": 1.4, "r²SCAN+rVV10": 1.42, "optB88-vdW": 1.41, "RPBE": 1.4}, {"member": "I*, 4 in the cell, or 4.0 a nm²", "rev-vdW-DF2": 1.44, "r²SCAN+rVV10": 1.49, "optB88-vdW": 1.48, "RPBE": 1.58}, {"member": "N*, 4 in the cell, or 4.0 a nm²", "rev-vdW-DF2": 1.51, "r²SCAN+rVV10": 1.55, "optB88-vdW": 1.52, "RPBE": 1.49}, {"member": "O*, 6 in the cell, or 6.0 a nm²", "note": "Its own record lists doubts. ", "rev-vdW-DF2": 1.64, "r²SCAN+rVV10": 1.76, "optB88-vdW": 1.6, "RPBE": 1.43}], "agreement": {"margin": 0.05, "all methods but RPBE": {"on_each_member's_sign": {"agree": 5, "disagree": 0}, "on_each_pair's_order": {"agree": 7, "disagree": 0, "too_close_to_tell": 3}}, "all methods": {"on_each_member's_sign": {"agree": 5, "disagree": 0}, "on_each_pair's_order": {"agree": 4, "disagree": 3, "too_close_to_tell": 3}}, "r²SCAN+rVV10 against rev-vdW-DF2": {"on_each_member's_sign": {"agree": 5, "disagree": 0}, "on_each_pair's_order": {"agree": 8, "disagree": 0, "too_close_to_tell": 2}, "mean_difference": 0.052, "mean_absolute_difference_as_percent_of_the_mean_size": 3.5, "mean_absolute_difference_in_changes_between_members_as_percent_of_their_mean_size": 34.9}, "optB88-vdW against rev-vdW-DF2": {"on_each_member's_sign": {"agree": 5, "disagree": 0}, "on_each_pair's_order": {"agree": 7, "disagree": 0, "too_close_to_tell": 3}, "mean_difference": 0.008, "mean_absolute_difference_as_percent_of_the_mean_size": 1.6, "mean_absolute_difference_in_changes_between_members_as_percent_of_their_mean_size": 27.0}, "RPBE against rev-vdW-DF2": {"on_each_member's_sign": {"agree": 5, "disagree": 0}, "on_each_pair's_order": {"agree": 4, "disagree": 3, "too_close_to_tell": 3}, "mean_difference": -0.02, "mean_absolute_difference_as_percent_of_the_mean_size": 5.2, "mean_absolute_difference_in_changes_between_members_as_percent_of_their_mean_size": 114.3}}}]}